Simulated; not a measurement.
{"formula": "Na3CeAc2Se6", "space_group": "C2/m", "property": "effective masses", "method": {"name": "r²SCAN+rVV10 without spin–orbit coupling or phonons, as the bare bands' conductivity masses, averaged over each edge's carriers at 300 K", "program": "The DFT code and BoltzTraP2 26.3.1"}, "notes": ["A carrier's mass is the harmonic mean over directions.", "The distance to the next band is the least at one k-point, among the states within 0.1 eV of the edge.", "The masses are averaged over magnetic domains.", "Spin–orbit coupling on its heavy atoms can change the masses markedly.", "The moments are held in their order, which a real crystal may have lost at 300 K. Another order, even of nearly the same energy, can halve or double a heavy mass.", "Values are capped at 50 mₑ. A heavier mass is only rough, and the interpolation's noise can make it far too light.", "The remaining notes are on the crystal's structure and ground state.", "r²SCAN leaves the 4f electron of trivalent Ce at the Fermi level, which can make an insulator a metal. A partly filled 4f shell has several states in r²SCAN, and a calculation can end in one that is up to 0.1 eV per atom above the lowest.", "r²SCAN+rVV10 can choose the wrong magnetic order, or give one to a crystal that really has none."], "caution": "Some of these results are doubtful; see the notes after them.", "values": {"electron_mass_mₑ": 23, "electron_masses_by_direction_mₑ": {"along b": 9.6, "at 21° from [101]": 44, "at 20° from [10−1]": "over 50"}, "electron_density_of_states_mass_mₑ": 17, "effective_density_of_conduction_states_at_300_K_per_cm3": 1.8e+21, "distance_to_the_next_conduction_band_of_its_spin_eV": 0.0, "hole_mass_mₑ": "over 50", "hole_masses_by_direction_mₑ": {"at 28° from [101]": "over 50", "along b": "over 50", "at 13° from [10−1]": "over 50"}, "hole_density_of_states_mass_mₑ": 23, "effective_density_of_valence_states_at_300_K_per_cm3": 2.7e+21, "distance_to_the_next_valence_band_of_its_spin_eV": 1.43}, "structure": {"cell": {"a": 18.769, "b": 4.423, "c": 8.568, "beta": 100.43}, "sites": [["Na", "2a", 0, 0, 0], ["Na", "4i", 0.335, 0, 0.6676], ["Ce", "2c", 0, 0, 0.5], ["Ac", "4i", 0.3342, 0, 0.1707], ["Se", "4i", 0.1625, 0, 0.5768], ["Se", "4i", 0.1662, 0, 0.0828], ["Se", "4i", 0.5007, 0, 0.2622]], "relaxed_in": "r²SCAN+rVV10", "starting_structure": "a calculated one from the Alexandria database"}, "ground_state": {"method": "r²SCAN+rVV10", "program": "dft", "energy_above_hull_meV_per_atom": 5, "magnetic_order": "antiferromagnetic", "kind_of_order_is_decided_in_this_method": false}, "notes_on_the_results": {"notes": ["Electrons: 9.63 mₑ along b, 44.3 at 21° from [101] and 290 at 20° from [10−1], with a harmonic mean of 23.1. Their density-of-states mass, with all bands and valleys, is 17.3 mₑ. At the edge's own wavevector, the next band of its spin lies 0.06 eV higher. Among the states within 0.1 eV of the edge, that vertical distance falls to zero.", "Holes: 9000 mₑ at 28° from [101], 23000 along b and 32000 at 13° from [10−1], with a harmonic mean of 16000. Their density-of-states mass, with all bands and valleys, is 22.7 mₑ. At the edge's own wavevector, the next band of its spin lies 1.70 eV lower. Among the states within 0.1 eV of the edge, that vertical distance falls to about 1.43 eV.", "HSE06 puts a band edge in another valley, so the masses may differ from these.", "The gap of these bands, 1.08 eV, is well under HSE06's, 3.01, so their edges may be other states than the real ones, or have other shapes.", "The conduction band may be cerium's 4f, which r²SCAN misplaces.", "The magnetic cell is twice as large as the crystal's primitive cell. That folds the bands, so the next band can be the same one, brought from another wavevector.", "The remaining notes are on the crystal's structure and ground state.", "The magnetic order is undecided, since the lowest states are too close to rank with confidence.", "The gap depends on the order: in r²SCAN+rVV10 and on the same k-points, another state, with a net moment of 1.0 μB per formula unit, has a gap that is 0.07 eV narrower.", "Beside the open 4f shell of trivalent Ce, the gap in r²SCAN+rVV10 usually opens at the 4f levels, and one of this size was typically a third of HSE06's in our tests."], "on_the_method": {"known_error": "We have no test on magnets or on bands as narrow as its electrons' and holes', whose masses depend strongly on the functional, and whose real carriers often hop as small polarons."}}, "run_times": {"this_property": ["r²SCAN+rVV10 single point with band energies, 6 runs (24 atoms, 72 k-points, spin-polarised): from 75 s (bands at 2 k-points) to 21 min (bands at 269 k-points) on 16 vCPUs, summing to 59 min.", "BoltzTraP2, band interpolation and Boltzmann transport (24 atoms, 12 bands, 536 irreducible k-points): 6 s on 4 vCPUs (Intel Xeon).", "Together these used 16 vCPU-hours."]}}